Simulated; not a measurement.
{"formula": "TiRhPdZn", "space_group": "F-43m", "property": "Bader charges", "method": {"name": "r²SCAN, with Bader's analysis of the density", "program": "our DFT code", "known_error": "In our tests on over 100 crystals, our DFT code's and VASP's mean charges of an element differed by 0.01 e in the median, and by about 0.3 e at most, in perchlorates, where our DFT code's match a calculation with all the electrons."}, "notes": ["A Bader charge is not an oxidation state: in a salt it's usually smaller, and in an alloy it also counts how the atoms share the space.", "Our own script averages the atoms' charges, and gives any maximum of the density on a bond between two like atoms of a non-metal or metalloid to those atoms.", "Electrons between the atoms, as in an electride, count as an atom's unless the density has a maximum there."], "structure": {"cell": {"a": 6.11}, "sites": [["Ti", "4a", 0, 0, 0], ["Rh", "4c", 0.25, 0.25, 0.25], ["Pd", "4d", 0.75, 0.75, 0.75], ["Zn", "4b", 0.5, 0.5, 0.5]], "relaxed_in": "r²SCAN", "starting_structure": "a calculated one from the Alexandria database"}, "values": {"mean_charges_e": {"Ti": 1.53, "Rh": -0.98, "Pd": -0.83, "Zn": 0.28}, "mean_basin_volumes_Å3": {"Ti": 9.3, "Rh": 18.5, "Pd": 17.6, "Zn": 11.6}}, "ground_state": {"method": "r²SCAN", "program": "our DFT code", "energy_above_hull_meV_per_atom": 55, "magnetic_order": "none"}, "run_times": {"this_property": ["Our DFT code, r²SCAN single point with Bader charges (4 atoms, 15×15×15 k-mesh): 26 s on 4 vCPUs (Intel Xeon)."]}}